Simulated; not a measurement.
{"title": "HF turning SH into H₂S, with a second HF as the proton's relay, on zinc-blende ZnS(110), with one H₂S for each top Zn, a third of them split into SH and H", "sort": "an anion's removal by an acid", "process": "chemical etching, by neutral molecules or atoms in a vacuum, with no ions, light or solvent", "equation": "*Zn + *SH + HF(g) + HF(g) → *Zn–F + HF(g) + H₂S(g)", "notation": "A star marks an atom that is bound to the rest of the solid, a dot a dangling bond, and (g) one molecule or atom in the gas.", "surface": "zinc-blende ZnS(110), with one H₂S for each top Zn, a third of them split into SH and H.", "molecules": ["HF, hydrogen fluoride"], "series": [{"series": "A molecule parts over two of the surface's atoms (the etchant: HF; the surface: zinc-blende ZnS(110), with one H₂S for each top Zn, a third of them split into SH and H; the atoms to which its halves are drawn: Zn and SH)", "what_changes": "the proton's relay", "here": "HF"}], "method": {"slab": "The slab was cut from the bulk crystal, with 5 atomic layers and a bare, relaxed back. The lowest 2 are held. The top's arrangement is the lowest in DFT of several that annealing with the learned potential PET-MAD-S proposed. For this record DFT relaxed all but the 24 held atoms of the slab's 78 (Zn₃₀H₁₂S₃₆), in a periodic cell of 11.39 by 10.74 Å at 90° (1.22 nm²) that is 25 Å high.", "dft": "Plane-wave PAW DFT, with a cutoff of 570 eV (around which the plane waves fade out), a 2×2 mesh of k-points shifted from Γ by 0.5 and 0.5 of a step, Gaussian smearing of 0.01 eV and a dipole correction. Each gas is one molecule in a box, at the same cutoff. Structures were converged on r²SCAN+rVV10's own forces, to 0.03 eV/Å unless a doubt says otherwise, by our optimiser, in which a learned potential only chooses the next point. Each energy is then a single point with a search for lower electronic states, magnetic ones included. The values in HSE06-D3(BJ), rev-vdW-DF2, RPBE and ωB97M-V are such single points on r²SCAN+rVV10's structures, and not those methods' own minima or saddles. RPBE has no dispersion term, so can put a state that dispersion binds, as it does a large adsorbed molecule, far too high.", "search": "Paths were searched with the potential PET-MAD (PET-MAD-S 1.6, learned from r²SCAN without spin), with D3(BJ) added. From 8 choices of reacting atoms it relaxed 195 poses with the bonds half made, tried to climb from 30 of them to saddles, and drove the bonds from 16 other starts, and found 24 paths, repeats included. The choices were of these sorts: over two bonded atoms; over two atoms that aren't bonded. 6 of the lowest paths were then tried in DFT. The record gives one that runs downhill from the gas if there is one, and otherwise the lowest, preferring those without side reactions. Each saddle has a negative curvature in DFT, and was followed down on both sides. A lower path, or another reaction altogether, may exist. Any barrier between the gas and the path's start wasn't searched for in DFT. Beside those counts, a second search from 31 new starts, with another learned potential, offered DFT two further paths. The lowest product was also sought by a second search, from new starts.", "zero_point_terms": "They are harmonic, from the vibrations of 20 atoms at and around the reacting bonds, with all the others held.", "warnings": "The optimiser's points go through the program's interface for dynamics, which can warn of a trajectory's energy whenever the search jumps to an unrelated structure. A real change of electronic state at a given structure shows against its single point, and is then listed as a doubt."}, "known_errors": ["This sort of step hasn't been checked against measurements. Where 17 saddles from the same search were set against experiments, mostly for small molecules on silicon and metals, r²SCAN+rVV10's energy from the gas was off by 0.38 eV on average (70% of their mean size), and too low in 16.", "In a random 44 steps with a whole barrier, a harder search from another seed moved that by a mean 0.04 eV (3%), and lowered no highest saddle by over 0.05 eV, but in two it found only a barrier 0.3 or 0.5 eV (5 or 48%) higher. Of eight with a partial or stray path, it lowered one by 1.05 eV (75% of those barriers' mean). Of 11 with no barrier, it gave a saddle in one. ", "Energies are electronic ones, extrapolated to no smearing, with no zero-point, thermal or entropy terms and no spin–orbit coupling. They hold for this slab and coverage, and the slab's size wasn't varied for this case."], "doubts": ["Some of these results are doubtful; see the notes after them."], "reacting_bonds": {"mechanism_searched": "The molecule's F goes to Zn. Its H goes to SH, which leaves as H₂S. The proton goes by way of a second HF, which takes it and gives up one of its own.", "site_and_mechanism": "over two atoms that aren't bonded", "bonds_to_form": ["Zn49–F79", "F81–H80", "S63–H82"], "bonds_to_break": ["F79–H80", "F81–H82"], "bonds_free_to_break_or_stay": ["S63–Zn50"]}, "outcome": "One saddle was found on the path. After that the new bonds are made, but what leaves had to be dragged off, and fell back when it was let go, so the path's end is no minimum. The path's end lies 0.86 eV above the saddle, so the whole step needs more than its barrier. The step's largest rise is from the adsorbed complex to the products apart.", "values": [{"quantity": "barrier, for a part of the step", "definition": "The energy of the saddle less that of the adsorbed complex. The path itself starts 0.07 eV above the latter, and no barrier between those two was calculated.", "eV": {"r²SCAN+rVV10": 0.76, "HSE06-D3(BJ)": 0.92, "rev-vdW-DF2": 0.74, "RPBE": 0.9, "ωB97M-V": 0.93}, "agreement": "The slab's 4 methods with dispersion span 0.19 eV, or 25% of r²SCAN+rVV10's value.", "zero_point_term_to_add_eV": {"r²SCAN+rVV10": -0.09}}, {"quantity": "saddle's energy from the gas, for a part of the step", "definition": "The energy of the saddle less that of the reactants apart. It's negative where the saddle lies below the gas's level.", "eV": {"r²SCAN+rVV10": -0.28, "HSE06-D3(BJ)": 0.0, "rev-vdW-DF2": -0.17, "RPBE": 0.46, "ωB97M-V": -0.02}, "agreement": "The slab's 4 methods with dispersion span 0.28 eV, or 100% of r²SCAN+rVV10's value. RPBE, without dispersion, has the opposite sign to r²SCAN+rVV10.", "zero_point_term_to_add_eV": {"r²SCAN+rVV10": 0.05}}, {"quantity": "largest rise, with further reactions", "definition": "Each method's own largest rise from one state to a later one, between the reactants and the products, among the states that it calculated. In r²SCAN+rVV10 it's from the adsorbed complex to the products apart. In r²SCAN+rVV10 its surface after the step lies 0.79 eV above the lowest product found, so a better way to the gas may need up to that much less. It isn't that of the equation as written, since other bonds have changed too (in the surface after the step, S56–H68 formed, and S67–H68 parted).", "eV": {"r²SCAN+rVV10": 1.93, "HSE06-D3(BJ)": 2.12, "rev-vdW-DF2": 1.8, "RPBE": 0.9, "ωB97M-V": 1.78}, "agreement": "The slab's 4 methods with dispersion span 0.34 eV, or 18% of r²SCAN+rVV10's value.", "zero_point_term_to_add_eV": {"r²SCAN+rVV10": -0.22}}, {"quantity": "adsorption energy", "definition": "The energy of the adsorbed complex less that of the reactants apart. It's negative where the gas binds, before it reacts. Only places near the reacting sites were searched.", "eV": {"HSE06-D3(BJ)": -0.92, "rev-vdW-DF2": -0.91, "RPBE": -0.44, "ωB97M-V": -0.95}, "zero_point_term_to_add_eV": {"r²SCAN+rVV10": 0.14}}, {"quantity": "reaction energy, with further reactions", "definition": "The energy of the products apart less that of the reactants apart. It's negative where the step releases energy. The surface after was relaxed from this path's end, and may not be in its lowest form. It isn't that of the equation as written, since other bonds have changed too (in the surface after the step, S56–H68 formed, and S67–H68 parted).", "eV": {"r²SCAN+rVV10": 0.89, "HSE06-D3(BJ)": 1.2, "rev-vdW-DF2": 0.89, "RPBE": 0.38, "ωB97M-V": 0.83}, "agreement": "The slab's 4 methods with dispersion agree on the sign, and span 0.37 eV, or 42% of r²SCAN+rVV10's value. RPBE, without dispersion, has the same sign as r²SCAN+rVV10.", "zero_point_term_to_add_eV": {"r²SCAN+rVV10": -0.08}}, {"quantity": "reaction energy to the lowest product found", "definition": "The same equation's energy, to the lowest product of a separate search over sites and conformers, which a learned potential proposed and DFT relaxed. No path to that product was calculated. This case's series take this value. Its route or site: over two bonded atoms. In it Zn49 is bonded to F79, S56, S43 and S60; F79 is bonded to Zn49.", "eV": {"r²SCAN+rVV10": 0.09, "HSE06-D3(BJ)": 0.33, "rev-vdW-DF2": 0.13, "RPBE": -0.04, "ωB97M-V": 0.18}, "agreement": "The slab's 4 methods with dispersion agree on the sign, and span 0.24 eV. RPBE, without dispersion, has the opposite sign to r²SCAN+rVV10."}], "notes": ["The search met a form of the surface 0.05 eV below the one that it began from, and energies count from the lower. A state that doesn't share that form may be too high by about as much.", "Where two minima follow each other on the path, the saddle between them wasn't located. They can differ in conformation or in bonding.", "No rate is given, since the barrier or the vibrations that were calculated don't support one."], "states": {"about": "All of these are r²SCAN+rVV10's, unless a key names another method. An atom's number is its place in the cell, and a bonded neighbour is any atom within about 1.3 times the sum of the covalent radii, which at a saddle can be a mere contact. Energies count from the surface before the step, with any arriving gas far away. An imaginary wavenumber is from DFT's curvature along a direction that the optimiser's model gave, so its size is a lower limit. Stiff vibrations are the harmonic ones above 1300 cm⁻¹, of the atoms around the reacting bonds alone. A slab's gap and edges are those of the whole thin slab at its k-points, surface states and underside included, so they aren't the material's own. Those points omit Γ, so they can overstate even the slab's gap, and serve only to compare states. Where a molecule has no bound empty level, its LUMO is a state of its box. The dipole is the whole cell's, and is positive where its positive end is on top.", "in_order": [{"state": "the surface before the step", "is": "a minimum", "lengths_Å": {"S63–Zn50": 2.28}, "stiff_vibrations_per_cm": [2208, 2578, 2580, 2662, 2664], "bonded_neighbours_Å": {"Zn49": "S61 2.28, S56 2.29, S43 2.33, S60 2.45", "Zn50": "S63 2.28, S59 2.29, S44 2.33, S55 2.45", "S63": "H64 1.35, Zn50 2.28"}, "bader_charges_e": {"Zn49": 0.95, "Zn50": 0.95, "S63": -0.48}, "gap_eV": {"r²SCAN+rVV10": 3.69, "HSE06-D3(BJ)": 4.39}, "band_edges_from_the_vacuum_eV": {"r²SCAN+rVV10": {"highest_filled": -5.81, "lowest_empty": -2.13}, "HSE06-D3(BJ)": {"highest_filled": -6.27, "lowest_empty": -1.89}}, "dipole_e_Å": 0.47}, {"state": "the first arriving gas", "is": "a molecule of HF", "lengths_Å": {"F79–H80": 0.92}, "stiff_vibrations_per_cm": [4095], "bonded_neighbours_Å": {"F79": "H80 0.92", "H80": "F79 0.92"}, "bader_charges_e": {"F79": -0.72, "H80": 0.72}, "homo_lumo_gap_eV": {"r²SCAN+rVV10": 9.73, "HSE06-D3(BJ)": 10.74}}, {"state": "the second arriving gas", "is": "a molecule of HF", "lengths_Å": {"F81–H82": 0.92}, "stiff_vibrations_per_cm": [4095], "bonded_neighbours_Å": {"F81": "H82 0.92", "H82": "F81 0.92"}, "bader_charges_e": {"F81": -0.72, "H82": 0.72}, "homo_lumo_gap_eV": {"r²SCAN+rVV10": 9.73, "HSE06-D3(BJ)": 10.74}}, {"state": "the adsorbed complex", "is": "a minimum off the path, the lowest that was found with the gas whole, which may lie at another site", "lengths_Å": {"F81–H80": 1.57, "F79–H80": 0.95, "F81–H82": 0.98, "H82–S63": 1.95, "F79–H70": 2.09}, "stiff_vibrations_per_cm": [2198, 2519, 2650, 2666, 2677, 2957, 3479], "bonded_neighbours_Å": {"S63": "H64 1.34, Zn50 2.32", "H70": "S69 1.35", "F79": "H80 0.95", "H80": "F79 0.95", "F81": "H82 0.98", "H82": "F81 0.98"}, "bader_charges_e": {"S63": -0.52, "H70": 0.1, "F79": -0.78, "H80": 0.75, "F81": -0.76, "H82": 0.69, "sum over the atoms from the gas": -0.11}, "gap_eV": {"r²SCAN+rVV10": 3.69, "HSE06-D3(BJ)": 4.39}, "dipole_e_Å": 0.36}, {"state": "the path's start", "is": "a minimum", "energy_eV": -0.97, "lengths_Å": {"Zn49–F79": 4.3, "F81–H80": 1.53, "S63–H82": 1.9, "F79–H80": 0.95, "F81–H82": 0.99, "S63–Zn50": 2.31}}, {"state": "the saddle", "is": "a saddle", "energy_eV": -0.28, "lengths_Å": {"Zn49–F79": 2.07, "F81–H80": 1.08, "S63–H82": 1.41, "F79–H80": 1.2, "F81–H82": 1.54, "S63–Zn50": 2.42}, "angles_deg": {"H80–F79–Zn49": 116, "F79–H80–F81": 174, "H82–F81–H80": 90, "F81–H82–S63": 166, "Zn50–S63–H82": 117}, "imaginary_wavenumber_per_cm": 33, "stiff_vibrations_per_cm": [1544, 1859, 2111, 2458, 2642, 2659, 2669], "bonded_neighbours_Å": {"Zn49": "F79 2.07, S56 2.29, S61 2.29, S60 2.44", "Zn50": "S59 2.27, S44 2.30, S55 2.37, S63 2.42", "S63": "H64 1.35, H82 1.41, Zn50 2.42", "F79": "H80 1.20, Zn49 2.07", "H80": "F81 1.08, F79 1.20", "F81": "H80 1.08", "H82": "S63 1.41"}, "bader_charges_e": {"Zn49": 1.07, "Zn50": 0.96, "S63": -0.19, "F79": -0.8, "H80": 0.73, "F81": -0.77, "H82": 0.28}, "gap_eV": {"r²SCAN+rVV10": 3.66, "HSE06-D3(BJ)": 4.36}, "dipole_e_Å": 0.48, "other_bonds_since_the_reactants": "S43–Zn49 parted"}, {"state": "intermediate 1", "is": "a minimum", "energy_eV": -0.28, "lengths_Å": {"Zn49–F79": 2.02, "S63–H82": 1.38, "F79–H80": 1.26, "F81–H82": 1.65, "S63–Zn50": 2.43}, "other_bonds_since_the_reactants": "S43–Zn49 parted"}, {"state": "the path's end", "is": "no minimum, but the point to which the atoms were dragged", "energy_eV": 0.58, "lengths_Å": {"Zn49–F79": 1.89, "F81–H80": 0.94, "S63–H82": 1.35, "F79–H80": 1.7, "F81–H82": 2.1, "S63–Zn50": 4.39}, "other_bonds_since_the_reactants": "S43–Zn49 parted"}, {"state": "the surface after the step", "is": "a minimum", "lengths_Å": {"Zn49–F79": 1.97}, "stiff_vibrations_per_cm": [1720, 2665, 2668, 2689], "bonded_neighbours_Å": {"Zn49": "F79 1.97, S61 2.25, S56 2.34, S60 2.40", "Zn50": "F79 1.99, S59 2.26, S44 2.30, S55 2.42", "F79": "Zn49 1.97, Zn50 1.99"}, "bader_charges_e": {"Zn49": 1.09, "Zn50": 1.08, "F79": -0.78}, "gap_eV": {"r²SCAN+rVV10": 3.6, "HSE06-D3(BJ)": 4.3}, "band_edges_from_the_vacuum_eV": {"r²SCAN+rVV10": {"highest_filled": -5.72, "lowest_empty": -2.12}, "HSE06-D3(BJ)": {"highest_filled": -6.19, "lowest_empty": -1.89}}, "dipole_e_Å": 0.54, "other_bonds_since_the_reactants": "Zn50–F79 and S56–H68 formed, and S43–Zn49 and S67–H68 parted"}, {"state": "the first leaving gas", "is": "a molecule of HF", "lengths_Å": {"F81–H80": 0.92}, "stiff_vibrations_per_cm": [4091], "bonded_neighbours_Å": {"H80": "F81 0.92", "F81": "H80 0.92"}, "bader_charges_e": {"H80": 0.72, "F81": -0.72}, "homo_lumo_gap_eV": {"r²SCAN+rVV10": 9.74, "HSE06-D3(BJ)": 10.74}}, {"state": "the second leaving gas", "is": "a molecule of H₂S", "lengths_Å": {"S63–H82": 1.34}, "stiff_vibrations_per_cm": [2704, 2716], "bonded_neighbours_Å": {"S63": "H82 1.34, H64 1.34", "H82": "S63 1.34"}, "bader_charges_e": {"S63": 0.05, "H82": -0.03}, "homo_lumo_gap_eV": {"r²SCAN+rVV10": 6.18, "HSE06-D3(BJ)": 6.45}}]}, "structures": {"about": "Positions in Å of the reacting groups and the atoms that hold them, with the vacuum along +z. The minima and saddles are r²SCAN+rVV10's. The slab is periodic in its plane, so two bonded atoms may be printed a cell apart.", "the path's start": "S43 3.78 1.31 11.87; S44 3.80 -4.03 11.86; Zn49 4.03 0.10 13.86; Zn50 3.59 -5.34 13.75; S55 5.65 -6.62 13.54; S56 5.71 -1.46 13.85; S59 1.86 -6.81 13.84; S60 1.95 -1.21 13.61; S61 4.01 1.50 15.65; S63 3.92 -4.24 15.75; H64 3.15 -5.03 16.53; F79 1.34 -1.11 17.00; H80 2.27 -1.30 17.10; F81 3.75 -1.69 17.10; H82 3.82 -2.55 16.61", "the saddle": "S43 3.79 1.23 12.00; S44 3.80 -4.02 11.88; Zn49 4.01 -0.24 14.46; Zn50 3.63 -5.45 13.67; S55 5.70 -6.60 13.55; S56 5.81 -1.51 13.86; S59 1.83 -6.83 13.76; S60 1.95 -1.24 13.61; S61 4.11 1.71 15.65; S63 3.43 -4.76 15.98; H64 4.01 -5.88 16.43; F79 3.52 -1.33 16.16; H80 4.41 -1.97 16.66; F81 5.16 -2.65 17.04; H82 4.39 -3.85 16.46", "the surface after the step": "S43 3.76 1.22 12.06; S44 3.80 -4.01 11.75; Zn49 3.87 -1.73 14.93; Zn50 3.59 -5.21 13.70; S55 5.61 4.21 13.61; S56 5.86 -1.57 13.70; S59 1.90 4.03 13.89; S60 1.87 -1.45 13.62; S61 3.79 -0.17 16.54; F79 3.72 -3.70 14.98"}, "notes_on_the_results": {"doubts": ["Its whole H₂S molecules would probably leave at the temperatures of deposition.", "By the surface after the step, S56–H68 formed, and S67–H68 parted too. The equation doesn't show that, and the energies include it.", "Another proposed path, which might be lower, came to nothing in DFT. It reacted in another way first."]}, "run_times": ["search for the step's paths with the learned potential PET-MAD and D3(BJ) (82 atoms): 2,215 s on 16 vCPUs (Intel Xeon).", "starts for a second search with the learned potential PET-MAD and D3(BJ) (82 atoms): 312 s on 8 vCPUs (AMD EPYC).", "searches for saddles and their ends with a learned potential, and not DFT (82 atoms): 169 s on one shared H100.", "single points on a second search's paths with the learned potential PET-MAD and D3(BJ) (82 atoms): 145 s on 4 vCPUs (Intel Xeon).", "r²SCAN+rVV10 relaxation, with the learned potential PET-MAD choosing the steps, 15 runs (77 to 82 atoms): 48 to 253 s each on 16 vCPUs (AMD EPYC, Intel Xeon).", "r²SCAN+rVV10 single point, with a search for lower electronic states, 19 runs (77 to 82 atoms): 82 to 409 s each on 16 vCPUs (AMD EPYC, AMD EPYC 9755, Intel Xeon).", "r²SCAN+rVV10 relaxation of a molecule in the DFT code, with the learned potential PET-MAD choosing the steps, 3 runs (2 to 3 atoms): 11 to 43 s each on 8 vCPUs (AMD EPYC, Intel Xeon).", "r²SCAN+rVV10 single point of a molecule in the DFT code, with a search for lower electronic states, 3 runs (2 to 3 atoms): 17 to 44 s each on 8 vCPUs (AMD EPYC, Intel Xeon).", "r²SCAN+rVV10 search for saddles and their ends in the DFT code, with the learned potential PET-MAD choosing the steps (82 atoms): 7,171 s on 16 vCPUs (AMD EPYC).", "search for the lowest product with the learned potential PET-MAD and D3(BJ), 2 runs (80 to 82 atoms): 178 to 290 s each on 16 vCPUs (AMD EPYC, Intel Xeon).", "first guesses at the step's saddles with the learned potential PET-MAD and D3(BJ) (80 atoms): 318 s on 16 vCPUs (AMD EPYC).", "relaxations with a learned potential, and not DFT (77 atoms): 39 s on one shared H100.", "checks of the proposed structures with the learned potential PET-MAD and D3(BJ) (80 atoms): 31 s on 8 vCPUs (AMD EPYC).", "relaxations with the learned potential PET-MAD and D3(BJ) (77 atoms): 42 s on 8 vCPUs (AMD EPYC).", "rev-vdW-DF2 single point, with a search for lower electronic states, 2 runs (77 to 78 atoms): 75 to 84 s each on 16 vCPUs (AMD EPYC, Intel Xeon).", "RPBE single point, with a search for lower electronic states, 2 runs (77 to 78 atoms): 72 to 117 s each on 16 vCPUs (Intel Xeon).", "HSE06-D3(BJ) single point, with a search for lower electronic states, 2 runs (77 to 78 atoms): 19 to 20 s each on one H100.", "ωB97M-V single point, with a search for lower electronic states, 2 runs (77 to 78 atoms): 56 to 64 s each on one H100.", "rev-vdW-DF2 single point of a molecule in the DFT code, with a search for lower electronic states, 3 runs (2 to 3 atoms): 9 to 90 s each on 8 vCPUs (AMD EPYC).", "RPBE single point of a molecule in the DFT code, with a search for lower electronic states, 3 runs (2 to 3 atoms): 6 to 7 s each on 8 vCPUs (AMD EPYC).", "HSE06-D3(BJ) single point of a molecule in the DFT code, with a search for lower electronic states, 3 runs (2 to 3 atoms): 12 to 15 s each on 8 vCPUs (AMD EPYC).", "ωB97M-V single point of a molecule in the DFT code, with a search for lower electronic states, 3 runs (2 to 3 atoms): 27 to 118 s each on 8 vCPUs (AMD EPYC).", "rev-vdW-DF2 single points on 3 structures in the DFT code, with a search for lower electronic states (82 atoms): 200 s on 16 vCPUs (AMD EPYC).", "RPBE single points on 3 structures in the DFT code, with a search for lower electronic states (82 atoms): 242 s on 16 vCPUs (Intel Xeon).", "HSE06-D3(BJ) single points on 3 structures in the DFT code, with a search for lower electronic states (82 atoms): 55 s on one H100.", "ωB97M-V single points on 3 structures in the DFT code, with a search for lower electronic states (82 atoms): 164 s on one H100.", "r²SCAN+rVV10 force constants by finite differences in the DFT code, 4 runs (77 to 82 atoms): 1,521 to 3,948 s each on 16 vCPUs (AMD EPYC 9755, Intel Xeon 6975P-C).", "r²SCAN+rVV10 force constants by finite differences in the DFT code, 3 runs (2 to 3 atoms): 25 to 33 s each on 8 vCPUs (AMD EPYC)."]}